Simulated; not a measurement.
{"formula": "TiMo2Al", "space_group": "F-43m", "property": "relaxed structure and formation energy", "method": {"name": "r²SCAN", "program": "dft", "known_error": "On alloys and other crystals with few anions or none in our tests, it missed measured formation enthalpies by 0.05 eV per atom and volumes by 1.5% on average. Its competing phases and elements may have used any of our builds. Put on one zero, their energies agreed within 0.13 meV per atom in nine of ten, but about one magnetic run in fifty ended in another state."}, "notes": ["A learned potential took the relaxation's first steps, and DFT finished it. No distortion of lower symmetry was looked for, except any that an order of spins or orbitals brings, so the crystal may be unstable against one.", "The hull is built from a list of measured and predicted phases of these elements, in the same method. Most of those were relaxed by a learned potential and then loosely by DFT, which in a few left the potential's cell as it was.", "In our tests the cohesive energies of 22 transition metals missed by 0.4 eV per atom on average, and a compound carries its elements' errors in proportion.", "The states at the Fermi level are averaged over about 0.1 eV.", "A label such as Mo1 counts that element's sites, in the structure's order.", "The formation energy is relative to ω-Ti (lower in r²SCAN than its usual form), bcc Mo and fcc Al.", "Our list of phases has no other structure of this formula, so none was compared."], "structure": {"cell": {"a": 6.283}, "sites": [["Ti", "4a", 0, 0, 0], ["Mo", "4b", 0.5, 0.5, 0.5], ["Mo", "4c", 0.25, 0.25, 0.25], ["Al", "4d", 0.75, 0.75, 0.75]], "relaxed_in": "r²SCAN", "before_relaxation": {"source": "a calculated one from the Open Quantum Materials Database", "space_group": "F-43m", "cell": {"a": 6.303}, "sites": [["Ti", "4a", 0, 0, 0], ["Mo", "4b", 0.5, 0.5, 0.5], ["Mo", "4c", 0.25, 0.25, 0.25], ["Al", "4d", 0.75, 0.75, 0.75]]}}, "values": {"formation_energy_eV_per_atom": -0.218, "energy_above_hull_meV_per_atom": 92, "cohesive_energy_eV_per_atom": 5.1, "band_gap_eV": 0.0, "states_at_fermi_level_per_eV_per_atom": 0.96, "unenhanced_sommerfeld_coefficient_mJ_per_K2_per_mol_of_atoms": 2.27, "density_g_per_cm3": 7.14, "volume_Å3_per_atom": 15.5, "magnetic_order": "none", "dimensions_of_bonding": 3, "is_polar": false, "nearest_neighbours_Å": {"Mo–Mo": 2.72, "Ti–Al": 2.72, "Ti–Mo": 2.72}, "neighbours": {"Ti": "10 Mo (4 at 2.72 and 6 at 3.14 Å) and 4 Al at 2.72 Å", "Mo1": "4 Mo at 2.72 Å, 4 Al at 2.72 Å and 6 Ti at 3.14 Å", "Mo2": "4 Ti at 2.72 Å, 4 Mo at 2.72 Å and 6 Al at 3.14 Å", "Al": "4 Ti at 2.72 Å and 10 Mo (4 at 2.72 and 6 at 3.14 Å)"}, "lowest_mixture_of_other_formulas": [{"formula": "Ti3MoAl2", "space_group": "P-3m1", "share_of_atoms": 0.441, "formation_energy_eV_per_atom": -0.417, "structure_is_from": "our own calculations"}, {"formula": "Mo3Al", "space_group": "Pm-3n", "share_of_atoms": 0.412, "formation_energy_eV_per_atom": -0.257, "structure_is_from": "the Materials Project"}, {"formula": "TiMo4", "space_group": "R-3m", "share_of_atoms": 0.147, "formation_energy_eV_per_atom": -0.137, "structure_is_from": "OQMD"}], "energy_above_that_mixture_meV_per_atom": 92}, "notes_on_the_results": {"notes": ["Weak moments appear on a coarse mesh of k-points, but not on the finest."]}, "run_times": {"relaxation_and_ground_state": ["The learned potential PET-MAD, first guess at the structure, which DFT may not use (4 atoms): 10 s on 4 vCPUs (AMD EPYC).", "r²SCAN single point, 7 runs: from 5 s (4 atoms, 5×5×5 k-mesh, spin-polarised) to 15 s (8 atoms, 256 k-points, spin-polarised, light settings) on 4 vCPUs (Intel Xeon), summing to 70 s.", "r²SCAN relaxation (4 atoms, 9×9×9 k-mesh, spin-polarised, 4 steps): 24 s on 4 vCPUs (Intel Xeon).", "r²SCAN relaxation, 2 runs (4 atoms, 15×15×15 k-mesh, spin-polarised, 4 steps): 13 s each on 16 vCPUs.", "r²SCAN single point with band energies (4 atoms, 9×9×9 k-mesh, bands at 132 k-points): 8 s on 4 vCPUs (Intel Xeon).", "Together these used 14 vCPU-minutes."]}}